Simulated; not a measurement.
{"formula": "HfZrAu", "space_group": "I4mm", "property": "surface energy and work function", "of": {"face": "(1 0 1)", "terminations": ["Hf, with Zr at 1.01 Å beneath it as cut", "Au, with Zr at 1.04 Å beneath it as cut"]}, "method": {"name": "r²SCAN on a slab", "program": "dft", "known_error": "In our r²SCAN tests, work functions were 0.2 eV too low on average and up to 0.7 (37 faces of 16 crystals), and five elements' mean surface energies within 21% of measurement; compounds' are untested."}, "notes": ["The surface stress is rough: in our test on one face of a metal, it went from 0.8 to 1.9 N/m with the mesh and the thickness.", "The cut breaks 10.1 Hf–Au (2.91 Å), 10.1 Hf–Zr (3.11 Å), 10.1 Zr–Au (3.05 Å), 5.1 Au–Au (3.26 Å), 5.1 Hf–Hf (3.26 Å) and 5.1 Zr–Zr (3.26 Å) bonds per nm², for the two new faces together.", "The slab's two sides differ, so its energy and stress are their means, and any pair of numbers is in the order of the terminations.", "The slab is bare and stoichiometric. A learned potential (PET-OMat) chose its cut and starting positions, from which r²SCAN relaxed it, with its middle held. A reconstruction may have been missed, and no other thickness was tried.", "The values leave out spin–orbit coupling."], "values": {"mean_surface_energy_J_per_m2": 2.04, "work_function_eV": [3.3, 4.19], "mean_tensile_surface_stress_averaged_over_directions_N_per_m": 2.2, "outer_atoms_move_out_from_slab_middle_A": [{"Hf": -0.03}, {"Au": -0.07}]}, "structure": {"cell": {"a": 3.265, "c": 11.677}, "sites": [["Hf", "2a", 0, 0, 0], ["Zr", "2a", 0, 0, 0.3218], ["Au", "2a", 0, 0, 0.6512]], "relaxed_in": "r²SCAN", "starting_structure": "a calculated one from the Open Quantum Materials Database", "slab": {"atoms": 15, "thickness_A": 15.7, "surface_cell": {"a": 3.26, "b": 6.28, "gamma": 105.1}}}, "ground_state": {"method": "r²SCAN", "program": "dft", "energy_above_hull_meV_per_atom": 0, "magnetic_order": "none"}, "notes_on_the_results": {"notes": ["Another cut of this face gives 2.05 J/m², as the mean of its two sides."]}, "run_times": {"this_property": ["The learned potential PET-OMat, first guess at the structure, which DFT may not use (3 atoms): 7 s on 4 vCPUs (AMD EPYC).", "The learned potential PET-OMat, screening and relaxations of candidate slabs, 3 runs (at most 112 atoms): from 26 s (1 face) to 91 s (13 faces) on 16 vCPUs (AMD EPYC), summing to 2.5 min.", "r²SCAN relaxation in a fixed cell, 5 runs (cell with vacuum): from 60 s (9 atoms, 144 k-points, 3 steps) to 8.6 min (18 atoms, 60 k-points, 7 steps) on 16 vCPUs, summing to 25 min.", "r²SCAN single point, 4 runs: from 82 s (9 atoms, 289 k-points, cell with vacuum) to 3.0 min (3 atoms, 3,213 k-points) on 4 vCPUs (Intel Xeon), summing to 8.8 min.", "r²SCAN single point, 5 runs: from 47 s (6 atoms, 12×12×12 k-mesh) to 2.8 min (18 atoms, 119 k-points, cell with vacuum) on 16 vCPUs (AMD EPYC), summing to 10 min.", "Together these used 11 vCPU-hours.", "These runs were for 5 cuts of its faces together."]}}